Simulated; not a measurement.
{"formula": "RbAcMnSe3", "space_group": "P2_1/m", "property": "electric field gradients and quadrupole couplings", "method": {"name": "r²SCAN+rVV10", "program": "dft", "known_error": "In our tests on 74 crystals, none a known magnet or with a U, 83 quadrupole couplings lay typically 10% from the measured ones, but small ones can be far off, and in four salts with nearly degenerate d orbitals Fe's Mössbauer splittings were mostly 1.6 to 3 times too large."}, "notes": ["The gradients are for atoms at rest. Vzz is the tensor's principal value of largest size. A coupling is the size of eQVzz/h, for the isotope's tabulated quadrupole moment Q (Stone, IAEA, INDC(NDS)-0833, 2021). A site's number counts its element's sites in the structure's order.", "We haven't compared a gradient at Ac with measurement, so the known error doesn't cover it.", "The gradients are those of the magnetic state, whose order, uneven filling of the orbitals or slight distortion can give a site a gradient or an asymmetry that the structure's symmetry forbids. Where it makes a site's atoms differ, the largest is given. An NQR line leaves out the hyperfine field of that order, which would split it.", "The values leave out spin–orbit coupling.", "The remaining notes are on the crystal's structure and ground state.", "Without a U, the gap in r²SCAN+rVV10 of a compound with moments on an open d shell can be several times too narrow.", "r²SCAN+rVV10 can choose the wrong magnetic order, or give one to a crystal that really has none."], "caution": "Some of these results are doubtful; see the notes after them.", "values": {"sites": {"Rb": {"Vzz_1e21_V_per_m2": 1.85, "asymmetry": 0.95, "isotope": "87Rb", "quadrupole_coupling_size_MHz": 5.98, "highest_NQR_line_MHz": 3.41}, "Mn": {"Vzz_1e21_V_per_m2": -3.04, "asymmetry": 0.58, "Vzz_axis": "at 24° to its shortest bond (to Se)", "isotope": "55Mn", "quadrupole_coupling_size_MHz": 24.3, "highest_NQR_line_MHz": 6.89}, "Ac": {"Vzz_1e21_V_per_m2": 18.0, "asymmetry": 0.01}, "Se1": {"Vzz_1e21_V_per_m2": 7.54, "asymmetry": 0.23}, "Se2": {"Vzz_1e21_V_per_m2": -1.76, "asymmetry": 0.79}, "Se3": {"Vzz_1e21_V_per_m2": -8.37, "asymmetry": 0.78}}}, "structure": {"cell": {"a": 9.607, "b": 4.436, "c": 9.857, "beta": 102.46}, "sites": [["Rb", "2e", 0.1815, 0.25, 0.2181], ["Mn", "2e", 0.0781, 0.25, 0.5943], ["Ac", "2e", 0.6614, 0.25, 0.1562], ["Se", "2e", 0.1133, 0.25, 0.8506], ["Se", "2e", 0.5587, 0.25, 0.8389], ["Se", "2e", 0.8181, 0.25, 0.4823]], "relaxed_in": "r²SCAN+rVV10", "starting_structure": "a calculated one from the Alexandria database"}, "ground_state": {"method": "r²SCAN+rVV10", "program": "dft", "energy_above_hull_meV_per_atom": 65, "magnetic_order": "antiferromagnetic"}, "notes_on_the_results": {"notes": ["By Löwdin's projections, Mn's d orbitals hold 5.42 electrons, and dxy + dx²−y² − (dxz + dyz)/2 − dz² is −0.04, with z along the axis of Vzz. These counts move charge from anions to cations, so they compare only between sites with like neighbours, and to about 0.03 electron. A positive imbalance makes Vzz more positive, but uneven p orbitals, which aren't counted, often outweigh it.", "Where the asymmetry is near 1, Vzz's sign and axis say little."]}, "run_times": {"this_property": ["r²SCAN+rVV10 single point with electric field gradients (12 atoms, 90 k-points, spin-polarised): 82 s on 16 vCPUs (Intel Xeon).", "r²SCAN+rVV10 single point (12 atoms, 90 k-points, spin-polarised): 98 s on 16 vCPUs (Intel Xeon).", "Together these used 48 vCPU-minutes."]}}